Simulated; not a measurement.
{"material": "amorphous SnO₂", "defect": "Ge in place of Sn", "method": "These results are calculated by density functional theory, in the hybrid HSE06 unless a key names another functional. The film is modelled by 6 periodic cells, with no surface, which were chosen from 8 for a low energy and a wide gap. First the learned potential PET-MAD-S 1.6 quenched them from the melt at about 60 K/ps, with springs to keep hot anions from pairing. r²SCAN then aged each by keeping whichever of over 100 local disturbances lowered it, and r²SCAN+rVV10 relaxed it to zero stress. Plain r²SCAN then relaxed its atoms once more. Each site is a random Sn atom of a cell. The film only relaxes about the defect, and isn't melted or annealed with it, so an impurity that was there during growth may be bonded otherwise. Our plane-wave PAW DFT code relaxed each charge at fixed volume and spin, first in r²SCAN (500 eV) from distorted starts and from the neighbouring charges' structures, and then in HSE06 (450 eV) from the best of those, at the k-point (¼, ¼, ¼), with Γ too for the band edges. Spin–orbit coupling and zero-point motion are left out. Charged cells have Kumagai and Oba's correction, and vertical levels that of Gake et al., both in our own code, with the film's dielectric constants from perturbation theory in r²SCAN, at Γ in one to three of its cells.", "known_error": "In our tests, mostly on vacancies, H and main-group guests in oxides and nitrides, a site's thermodynamic level in HSE06 moved by 0.05 eV in VASP at the same structures (root mean square), by 0.2 in a cell four times as large, and by 0.2 with 60% more starts, which moved a mean of six sites by 0.1. Most hardly moved, and a few by 1 eV or more. Those starts moved HSE06's vertical levels by 0.4 eV, and formation energies in both HSE06 and r²SCAN by 0.2, apart from two sites in Si₃N₄. Where we compared them, HSE06's gaps of such cells lay from about 1.5 eV under measured ones (SiO₂ and AlN) to about 1 over (Nb₂O₅), so whether a level near an edge is in a real film's gap isn't settled.", "check_against_measurements": "In HSE06, eleven vertical levels in amorphous oxides were 0.9 eV from measured absorption, photoemission and detrapping energies (root mean square), which misses our bar of 0.6, though an absorption also has the attraction that these leave out. The error in a change was 1.2 eV, against 2.1 for predicting none. HSE06's thermodynamic levels in two silicate glasses failed against redox potentials in melts: under 80% of pairs were in order, and changes were worse than predicting none. A melt compensates each charge and these cells don't, and the errors follow the defect's charge, by about 1 eV for each unit.", "definitions": "A level is the Fermi level at which two relaxed charges are equal in energy, whatever barrier lies between them. A vertical level keeps the atoms of its first charge, and has no attraction between electron and hole. Each method's edges are its own highest filled and lowest empty levels of the same cell with nothing added. They can be tail states, and they and the film's own traps can lie on the miscoordinated atoms that a fast quench leaves. U is the level at which a charge gains an electron less that at which it loses one. It is given only at sites where every carrier is on or beside the defect, and the spin on the Ge changes in both steps with no bond between anions made or broken, so its mean needn't be the difference of the mean levels. A carrier counts as spread if under about half of it lies in a sphere of 15 atoms' volume. So small a cell can't hold a shallow, hydrogen-like state. A state with no unpaired electron is spin-restricted. Each method has its own state of each charge, which is the lowest that it found, except that one with a spread carrier has to be 0.7 eV lower to count, and one with a carrier trapped elsewhere 0.5 eV. Charges that weren't tried can be lower, as the film itself can trap further carriers. A bond is any contact within 0.45 Å of the covalent radii's sum that no third atom bridges at over 80°. Formation energies have the Fermi level at the method's own valence edge, and exchange atoms with Ge and grey Sn. They leave out what the glass itself gained, where undoing the defect shows a gain. If the Ge held all the change, its formal valence would be the charge plus 4. An atom's spin or share is that in its Voronoi cell.", "charges_tried": ["+1", "0", "−1", "−2"], "site": "2 of 6", "place_angstrom": [8.7, 9.86, 1.45], "bonds_of_the_Sn_that_was_there_in_r2scan": "O at 2.01, O at 2.07, O at 2.07, O at 2.07, O at 2.16, O at 2.22, O at 2.45 Å", "the_host_cells_atoms_by_number_of_bonds_in_r2scan": {"O": {"2": 4, "3": 56, "4": 10}, "Sn": {"5": 3, "6": 23, "7": 9}}, "structure_before_relaxing_made_from_the_r2scan_host": {"lattice_angstrom": [[10.684, 0.079, 0.091], [0.08, 10.885, -0.534], [0.09, -0.547, 10.943]], "positions_angstrom": {"O1": [8.54, 5.95, 9.54], "O2": [9.64, 9.65, 10.54], "O3": [2.0, 9.59, 6.61], "O4": [3.53, 5.63, 8.74], "O5": [5.87, 1.41, 10.62], "O6": [6.85, 0.11, 1.26], "O7": [3.87, 0.98, 1.04], "O8": [8.91, 6.04, 1.43], "O9": [4.25, 3.49, 10.02], "O10": [4.95, 7.93, 4.09], "O11": [1.84, 1.67, 6.07], "O12": [7.99, 8.51, 0.15], "O13": [8.83, 10.23, 6.67], "O14": [2.06, 0.23, 3.37], "O15": [10.3, 2.63, 3.07], "O16": [9.16, 7.64, 7.23], "O17": [1.13, 5.46, -0.35], "O18": [10.37, 3.08, 8.44], "O19": [6.33, 6.54, 7.89], "O20": [7.32, 1.77, 6.34], "O21": [7.61, 7.57, 5.33], "O22": [5.47, 6.43, 10.62], "O23": [8.42, 0.75, 9.79], "O24": [5.09, 8.65, 7.17], "O25": [8.56, 5.65, 3.9], "O26": [0.25, 7.4, 5.25], "O27": [2.28, 2.73, 3.47], "O28": [2.45, 8.67, 4.12], "O29": [8.01, 2.98, 4.08], "O30": [2.71, 10.86, 9.08], "O31": [10.23, 0.19, 2.75], "O32": [5.16, 9.18, 9.87], "O33": [7.83, -0.03, 3.62], "O34": [2.99, 7.88, 9.74], "O35": [8.17, 4.74, 6.55], "O36": [3.17, 7.04, 6.53], "O37": [9.96, 8.47, 2.33], "O38": [4.56, 3.54, 1.83], "O39": [2.04, 3.08, 0.85], "O40": [3.33, 5.92, 1.43], "O41": [6.21, 5.95, 1.94], "O42": [7.56, 8.81, 8.74], "O43": [4.84, 2.38, 5.44], "O44": [2.49, 4.12, 6.51], "O45": [5.7, 3.92, 7.39], "O46": [1.6, 10.46, 0.39], "O47": [0.34, 8.66, 8.39], "O48": [0.48, 5.07, 2.32], "O49": [5.03, 0.73, 3.43], "O50": [10.56, 10.27, 4.71], "O51": [9.55, 3.29, 11.33], "O52": [2.69, 5.81, 3.93], "O53": [1.7, 7.96, 1.78], "O54": [6.39, -0.06, 8.2], "O55": [0.21, 0.35, 8.24], "O56": [5.79, 5.1, 4.61], "O57": [9.85, 1.99, 6.09], "O58": [2.15, 2.53, 8.98], "O59": [0.2, 1.68, 0.08], "O60": [10.86, 7.25, 10.48], "O61": [7.4, 2.97, 1.64], "O62": [6.3, 10.06, 5.16], "O63": [7.15, 8.34, 2.58], "O64": [0.75, 5.83, 7.62], "O65": [4.14, 1.62, 8.04], "O66": [10.81, 4.8, 5.43], "O67": [3.81, -0.05, 5.98], "O68": [7.86, 2.95, 8.66], "O69": [4.33, 9.07, 1.82], "O70": [6.73, 4.84, -0.43], "Sn71": [3.39, 7.47, 2.79], "Sn72": [6.72, -0.47, 10.16], "Sn73": [9.26, 6.26, 5.73], "Sn74": [3.28, 1.38, 4.55], "Sn75": [2.43, 4.4, 2.45], "Sn76": [11.27, 3.11, 10.31], "Sn77": [6.7, 6.65, 3.78], "Sn78": [5.98, 9.79, 3.19], "Sn79": [-0.05, 9.17, 6.4], "Sn80": [3.5, 9.87, 0.16], "Sn81": [9.11, 4.2, 2.53], "Sn82": [7.84, 2.51, 10.61], "Sn83": [1.68, 6.39, 9.24], "Sn84": [3.55, 2.18, -0.57], "Sn85": [7.34, 6.72, 0.41], "Sn86": [6.68, 3.61, 5.5], "Sn87": [0.61, 3.25, 6.6], "Sn88": [1.08, 1.45, 1.98], "Sn89": [4.81, 7.34, 8.83], "Sn90": [10.78, 6.82, 1.3], "Sn91": [2.24, 0.61, 7.71], "Sn92": [4.94, 5.12, 0.56], "Sn93": [7.27, 4.88, 8.37], "Sn94": [0.85, 9.46, 3.05], "Sn95": [3.68, 8.76, 5.74], "Sn96": [0.62, 10.27, 9.58], "Sn97": [3.81, 3.76, 8.0], "Sn98": [8.89, 1.33, 7.81], "Sn99": [5.7, 1.81, 1.82], "Sn100": [1.74, 5.98, 5.78], "Sn101": [5.56, 0.88, 6.69], "Sn102": [9.27, 7.87, 9.33], "Sn103": [7.16, 8.94, 6.75], "Sn104": [9.19, 1.29, 4.32], "Ge105": [8.7, 9.86, 1.45]}}, "gap_in_hse06_ev": 2.18, "gap_in_r2scan_ev": 1.09, "levels": [{"charges": "+1/0", "above_valence_edge_in_hse06_ev": 0.95, "below_conduction_edge_in_hse06_ev": 1.23, "above_valence_edge_in_r2scan_ev": 0.25, "notes_on_hse06": ["Here the spin changes on the atoms beside the Ge, and hardly on the Ge itself."]}, {"charges": "0/−1", "above_valence_edge_in_hse06_ev": null, "below_conduction_edge_in_hse06_ev": null, "notes_on_hse06": ["Here there is no value, as a carrier is spread over the cell at charge −1."]}, {"charges": "−1/−2", "above_valence_edge_in_hse06_ev": null, "below_conduction_edge_in_hse06_ev": null, "notes_on_hse06": ["Here there is no value, as a carrier is spread over the cell at charge −1 and −2."]}], "vertical_levels": [{"from_charge": "+1", "to_charge": "0", "above_valence_edge_in_hse06_ev": 2.68, "below_conduction_edge_in_hse06_ev": -0.5, "notes_on_hse06": ["Here it lies within the conduction band."]}], "states_in_hse06": [{"charge": "+1", "unpaired_electrons": 1, "carriers": "on or beside the defect", "lowest_of_the_charges_tried_at_fermi_levels": "below 0.95 eV", "formation_energy_in_r2scan_ev": 0.2, "correction_included_in_hse06_ev": 0.03, "bonds_of_the_added_Ge": "O at 1.81, O at 1.83, O at 1.84, O at 1.90, O at 1.90, O at 2.22 Å", "atoms_with_most_spin": [{"atom": "O2", "spin": 0.56, "from_the_added_atom_angstrom": 1.8, "bonds": "Ge at 1.83, Sn at 2.08 Å"}, {"atom": "O31", "spin": 0.4, "from_the_added_atom_angstrom": 2.8, "bonds": "Sn at 2.13, Sn at 2.14, Sn at 2.15 Å"}], "other_minima": [{"uncorrected_energy_over_this_in_hse06_ev": 0.09, "unpaired_electrons": 1, "carriers": "some trapped elsewhere in the film"}, {"uncorrected_energy_over_this_in_hse06_ev": 0.5, "unpaired_electrons": 1}, {"uncorrected_energy_over_this_in_hse06_ev": 1.24, "unpaired_electrons": 1}], "unpaired_electrons_tried_in_either_method": [1], "starts": {"HSE06": 4, "r²SCAN": 16}, "largest_force_ev_per_angstrom": 0.027, "relaxed_positions_of_atoms_that_moved_over_0.15_angstrom": {"O2": [9.58, 10.51, 11.65], "O3": [1.83, 9.48, 6.83], "O5": [6.06, 1.31, 10.55], "O6": [6.78, 0.14, 1.44], "O7": [3.55, 1.09, 1.0], "O8": [8.94, 6.34, 1.33], "O10": [5.1, 7.82, 3.79], "O12": [8.29, 8.87, 0.04], "O13": [8.82, 10.06, 6.45], "O14": [2.33, 0.17, 3.33], "O15": [10.09, 3.06, 3.24], "O16": [9.15, 7.5, 7.09], "O17": [1.25, 5.67, -0.27], "O18": [10.73, 3.85, 8.51], "O21": [7.57, 7.48, 5.2], "O23": [8.59, 0.53, 9.93], "O25": [8.42, 5.46, 3.82], "O26": [0.18, 7.3, 5.09], "O28": [2.6, 8.74, 4.13], "O29": [7.31, 2.55, 3.96], "O30": [3.11, 10.79, 8.96], "O31": [10.65, 0.61, 2.9], "O33": [8.1, -0.06, 3.65], "O36": [3.37, 6.95, 6.34], "O37": [9.98, 8.79, 2.22], "O38": [4.92, 3.38, 1.83], "O39": [1.99, 3.38, 0.97], "O40": [3.53, 5.84, 1.59], "O41": [6.4, 5.96, 1.9], "O43": [4.73, 2.32, 5.56], "O44": [2.41, 4.19, 6.64], "O46": [1.46, 10.45, 0.22], "O47": [-0.24, 9.12, 8.48], "O48": [0.39, 5.38, 2.29], "O50": [10.8, 10.21, 4.79], "O51": [9.67, 3.47, 11.15], "O54": [6.61, -0.06, 8.19], "O55": [0.08, 0.72, 8.34], "O56": [5.6, 4.94, 4.62], "O59": [0.47, 1.87, 0.07], "O60": [10.89, 7.41, 10.34], "O61": [7.72, 3.06, 1.55], "O62": [6.14, 9.97, 5.07], "O63": [7.2, 8.59, 2.23], "O64": [0.88, 6.6, 7.58], "O65": [4.34, 1.71, 8.11], "O66": [10.81, 4.82, 5.59], "O67": [3.66, -0.05, 6.22], "O68": [8.2, 2.82, 8.6], "O69": [4.24, 9.1, 1.68], "O70": [6.75, 4.69, -0.58], "Sn72": [6.8, -0.58, 10.28], "Sn73": [9.22, 6.13, 5.58], "Sn75": [2.23, 4.54, 2.54], "Sn76": [11.48, 3.3, 10.29], "Sn77": [6.57, 6.4, 3.84], "Sn78": [5.78, 9.72, 3.03], "Sn79": [-0.09, 8.95, 6.3], "Sn80": [3.4, 9.99, -0.04], "Sn81": [9.22, 4.46, 2.2], "Sn82": [7.97, 2.47, 10.53], "Sn84": [3.95, 2.07, -0.75], "Sn85": [7.31, 7.14, 0.49], "Sn86": [6.51, 3.51, 5.58], "Sn88": [1.59, 1.47, 1.8], "Sn90": [10.78, 7.11, 1.21], "Sn91": [2.09, 0.57, 7.86], "Sn92": [5.11, 5.0, 0.63], "Sn94": [0.95, 9.62, 3.04], "Sn95": [3.54, 8.81, 5.9], "Sn96": [-0.03, 10.55, 9.79], "Sn98": [8.71, 1.08, 7.65], "Sn99": [6.19, 1.94, 2.31], "Sn102": [9.27, 7.68, 9.1], "Sn104": [9.17, 1.55, 4.12], "Ge105": [8.55, 9.8, 1.66]}}, {"charge": "0", "unpaired_electrons": 0, "lowest_of_the_charges_tried_at_fermi_levels": "above 0.95 eV", "formation_energy_in_r2scan_ev": 0.46, "bonds_of_the_added_Ge": "O at 1.78, O at 1.82, O at 1.85, O at 1.87, O at 1.98 Å", "other_minima": [{"uncorrected_energy_over_this_in_hse06_ev": 0.14, "unpaired_electrons": 0}], "unpaired_electrons_tried_in_either_method": [0], "starts": {"HSE06": 2, "r²SCAN": 11}, "largest_force_ev_per_angstrom": 0.034, "relaxed_positions_of_atoms_that_moved_over_0.15_angstrom": {"O2": [9.02, 10.21, 11.2], "O3": [1.87, 9.42, 6.84], "O5": [6.16, 1.22, 10.61], "O6": [6.39, 0.07, 1.67], "O7": [3.53, 1.1, 0.99], "O8": [8.94, 6.27, 1.35], "O10": [5.04, 7.87, 3.82], "O11": [1.78, 1.63, 6.21], "O13": [8.84, 10.07, 6.43], "O14": [2.37, 0.15, 3.32], "O15": [10.06, 3.08, 3.32], "O16": [9.14, 7.51, 7.13], "O17": [1.23, 5.63, -0.26], "O18": [10.68, 3.7, 8.56], "O19": [6.46, 6.57, 8.02], "O20": [7.13, 1.84, 6.36], "O23": [8.6, 0.67, 9.75], "O25": [8.43, 5.55, 3.82], "O26": [0.19, 7.29, 5.14], "O29": [7.3, 2.57, 3.96], "O30": [3.22, 10.72, 8.95], "O31": [10.65, 0.62, 2.96], "O32": [5.3, 9.14, 9.97], "O33": [8.12, -0.05, 3.56], "O35": [8.03, 4.7, 6.44], "O36": [3.34, 6.94, 6.39], "O37": [9.99, 8.76, 2.19], "O38": [4.86, 3.39, 1.87], "O39": [1.93, 3.35, 1.02], "O40": [3.44, 5.83, 1.62], "O41": [6.37, 5.93, 1.9], "O43": [4.64, 2.41, 5.6], "O44": [2.37, 4.16, 6.69], "O46": [1.42, 10.46, 0.2], "O47": [-0.21, 9.05, 8.5], "O48": [0.37, 5.37, 2.34], "O49": [4.95, 0.8, 3.64], "O50": [10.79, 10.18, 4.81], "O51": [9.65, 3.48, 11.17], "O52": [2.56, 5.86, 4.0], "O54": [6.63, -0.02, 8.08], "O55": [0.16, 0.63, 8.4], "O56": [5.64, 5.07, 4.56], "O57": [9.69, 1.96, 6.09], "O58": [2.29, 2.39, 9.07], "O59": [0.31, 1.84, 0.18], "O60": [10.86, 7.39, 10.38], "O61": [7.71, 3.0, 1.56], "O62": [6.11, 10.01, 5.02], "O63": [7.2, 8.55, 2.42], "O64": [0.84, 6.52, 7.63], "O65": [4.4, 1.73, 8.13], "O66": [10.78, 4.8, 5.64], "O67": [3.64, -0.04, 6.26], "O68": [8.06, 2.88, 8.59], "O69": [4.19, 9.1, 1.67], "Sn72": [6.98, -0.68, 10.59], "Sn73": [9.2, 6.16, 5.6], "Sn75": [2.18, 4.51, 2.6], "Sn76": [11.47, 3.22, 10.34], "Sn78": [5.74, 9.8, 2.94], "Sn79": [-0.08, 8.96, 6.35], "Sn80": [3.4, 10.01, -0.06], "Sn81": [9.19, 4.43, 2.25], "Sn82": [7.97, 2.49, 10.53], "Sn84": [4.05, 2.0, -0.77], "Sn86": [6.44, 3.59, 5.52], "Sn87": [0.51, 3.13, 6.68], "Sn88": [1.53, 1.43, 1.83], "Sn90": [10.78, 7.05, 1.23], "Sn91": [2.11, 0.5, 7.89], "Sn92": [5.01, 5.0, 0.68], "Sn94": [0.94, 9.66, 3.04], "Sn95": [3.58, 8.78, 5.88], "Sn96": [-0.12, 10.55, 9.77], "Sn98": [8.54, 1.08, 7.66], "Sn99": [6.13, 1.98, 2.39], "Sn102": [9.24, 7.66, 9.14], "Sn104": [9.2, 1.5, 4.13], "Ge105": [8.53, 9.65, 1.68]}}, {"charge": "−1", "unpaired_electrons": 1, "carriers": "some spread over the cell", "bonds_of_the_added_Ge": "O at 1.78, O at 1.83, O at 1.85, O at 1.88, O at 1.96 Å", "atoms_with_most_spin": [{"atom": "Sn98", "spin": 0.02, "from_the_added_atom_angstrom": 5.9, "bonds": "O at 2.03, O at 2.07, O at 2.09, O at 2.13, O at 2.14, O at 2.26, O at 2.45 Å"}], "unpaired_electrons_tried_in_either_method": [1], "starts": {"HSE06": 4, "r²SCAN": 12}, "largest_force_ev_per_angstrom": 0.016, "relaxed_positions_of_atoms_that_moved_over_0.15_angstrom": {"O2": [9.03, 10.2, 11.21], "O3": [1.87, 9.41, 6.83], "O5": [6.14, 1.24, 10.62], "O6": [6.39, 0.07, 1.67], "O7": [3.52, 1.11, 1.0], "O8": [8.94, 6.27, 1.35], "O10": [5.03, 7.88, 3.84], "O11": [1.78, 1.62, 6.21], "O13": [8.84, 10.06, 6.44], "O14": [2.37, 0.15, 3.32], "O15": [10.06, 3.06, 3.31], "O16": [9.14, 7.49, 7.13], "O17": [1.23, 5.63, -0.26], "O18": [10.69, 3.72, 8.55], "O19": [6.47, 6.57, 8.02], "O20": [7.14, 1.83, 6.36], "O23": [8.6, 0.66, 9.77], "O25": [8.43, 5.54, 3.82], "O26": [0.19, 7.28, 5.13], "O29": [7.29, 2.56, 3.96], "O30": [3.21, 10.72, 8.95], "O31": [10.64, 0.61, 2.96], "O32": [5.3, 9.14, 9.97], "O33": [8.1, -0.08, 3.56], "O35": [8.04, 4.7, 6.43], "O36": [3.35, 6.93, 6.39], "O37": [9.99, 8.75, 2.2], "O38": [4.84, 3.41, 1.88], "O39": [1.94, 3.35, 1.02], "O40": [3.44, 5.84, 1.61], "O41": [6.36, 5.92, 1.9], "O43": [4.65, 2.42, 5.61], "O44": [2.37, 4.16, 6.68], "O46": [1.41, 10.46, 0.2], "O47": [-0.21, 9.05, 8.5], "O48": [0.38, 5.36, 2.34], "O49": [4.94, 0.81, 3.64], "O50": [10.78, 10.18, 4.81], "O51": [9.64, 3.48, 11.17], "O54": [6.63, -0.02, 8.1], "O55": [0.15, 0.63, 8.4], "O57": [9.69, 1.96, 6.09], "O58": [2.29, 2.38, 9.06], "O59": [0.31, 1.85, 0.18], "O60": [10.86, 7.39, 10.38], "O61": [7.69, 3.01, 1.56], "O62": [6.13, 10.01, 5.03], "O63": [7.2, 8.53, 2.43], "O64": [0.85, 6.52, 7.62], "O65": [4.41, 1.73, 8.13], "O66": [10.78, 4.8, 5.63], "O67": [3.64, -0.05, 6.26], "O68": [8.07, 2.89, 8.59], "O69": [4.2, 9.1, 1.68], "Sn72": [6.97, -0.67, 10.58], "Sn73": [9.2, 6.16, 5.6], "Sn75": [2.2, 4.51, 2.59], "Sn76": [11.47, 3.22, 10.34], "Sn78": [5.76, 9.81, 2.95], "Sn79": [-0.08, 8.95, 6.35], "Sn80": [3.4, 10.01, -0.05], "Sn81": [9.19, 4.43, 2.25], "Sn84": [4.03, 2.0, -0.76], "Sn86": [6.43, 3.59, 5.52], "Sn87": [0.51, 3.13, 6.67], "Sn88": [1.52, 1.43, 1.84], "Sn90": [10.79, 7.05, 1.23], "Sn91": [2.1, 0.49, 7.89], "Sn92": [5.0, 5.0, 0.67], "Sn94": [0.93, 9.66, 3.04], "Sn95": [3.58, 8.78, 5.87], "Sn96": [-0.12, 10.54, 9.78], "Sn98": [8.56, 1.08, 7.67], "Sn99": [6.11, 1.98, 2.38], "Sn102": [9.24, 7.66, 9.14], "Sn104": [9.19, 1.49, 4.13], "Ge105": [8.53, 9.63, 1.68]}}, {"charge": "−2", "unpaired_electrons": 0, "carriers": "some spread over the cell", "bonds_of_the_added_Ge": "O at 1.82, O at 1.85, O at 1.89, O at 1.92, O at 1.97, O at 2.07 Å", "other_minima": [{"uncorrected_energy_over_this_in_hse06_ev": 0.59, "unpaired_electrons": 2}], "unpaired_electrons_tried_in_either_method": [0, 2], "starts": {"HSE06": 3, "r²SCAN": 20}, "largest_force_ev_per_angstrom": 0.013, "relaxed_positions_of_atoms_that_moved_over_0.15_angstrom": {"O1": [8.4, 6.07, 9.69], "O6": [7.21, 0.33, 1.22], "O7": [4.0, 0.79, 1.24], "O12": [7.99, 8.7, 0.3], "O16": [8.99, 7.51, 7.28], "O21": [7.57, 7.43, 5.27], "O25": [8.46, 5.36, 3.91], "O29": [7.39, 2.32, 3.96], "O30": [2.78, 11.08, 9.22], "O31": [10.13, 0.25, 2.62], "O33": [7.92, -0.45, 3.44], "O36": [3.02, 7.1, 6.61], "O37": [9.96, 8.64, 2.08], "O38": [4.72, 3.27, 1.65], "O40": [3.42, 5.8, 1.58], "O41": [6.28, 5.67, 1.93], "O49": [5.14, 0.52, 3.49], "O51": [9.6, 3.41, 11.15], "O56": [5.67, 4.9, 4.59], "O58": [2.09, 2.67, 8.72], "O61": [7.6, 3.15, 1.59], "O62": [6.49, 9.95, 5.17], "O63": [6.96, 7.96, 2.56], "O67": [3.92, -0.19, 5.85], "Sn75": [2.31, 4.41, 2.54], "Sn76": [11.31, 3.12, 10.16], "Sn77": [6.62, 6.4, 3.81], "Sn78": [6.08, 9.59, 3.24], "Sn81": [9.2, 4.3, 2.31], "Sn84": [3.78, 2.18, -0.11], "Sn85": [7.25, 6.92, 0.6], "Sn86": [6.58, 3.48, 5.57], "Sn87": [0.66, 3.13, 6.49], "Sn91": [2.33, 0.71, 7.82], "Sn99": [6.15, 1.84, 2.25], "Sn104": [9.09, 1.12, 4.26], "Ge105": [8.84, 9.98, 1.27]}}]}